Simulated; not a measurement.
{"formula": "CaLa2FeO6", "space_group": "C2/m", "property": "relaxed structure and formation energy", "method": {"name": "r²SCAN+U (U = 2.5 eV on Fe)", "program": "dft", "known_error": "On oxides and halides with a U in our tests, it missed measured formation enthalpies by 0.03 eV per atom and volumes by 1% on average. Its competing phases and elements may have used any of our builds. Put on one zero, their energies agreed within 0.13 meV per atom in nine of ten, but about one magnetic run in fifty ended in another state."}, "notes": ["The hull is built from a list of measured and predicted phases of these elements, in the same method. Most of those were relaxed by a learned potential and then loosely by DFT, which in a few left the potential's cell as it was.", "The energies of the metals with a U, and of O₂, F₂ and Cl₂, each have a shift that is fitted to measured formation enthalpies.", "A label such as O1 counts that element's sites, in the structure's order.", "The formation energy is relative to fcc Ca, double hcp La, Fe's fitted energy and O₂'s fitted energy.", "Its gap is called direct or indirect in the zone of the magnetic cell, which is twice as large as the crystal's primitive cell and folds its bands.", "In our tests on oxides, the gap in r²SCAN with a U missed measured ones by 0.5 eV on average, and was about as often too wide as too narrow.", "r²SCAN+U can choose the wrong magnetic order, or give one to a crystal that really has none."], "caution": "Some of these results are doubtful; see the notes after them.", "values": {"formation_energy_eV_per_atom": -2.983, "energy_above_hull_meV_per_atom": 71, "band_gap_eV": 1.03, "gap_is_direct": false, "least_direct_gap_eV": 1.16, "density_g_per_cm3": 5.83, "volume_Å3_per_atom": 13.38, "magnetic_order": "antiferromagnetic", "kind_of_order_is_decided_in_this_method": true, "net_moment_μB_per_formula_unit": 0.0, "dimensions_of_bonding": 3, "is_polar": false, "nearest_neighbours_Å": {"Fe–O": 1.86, "Ca–O": 2.25, "La–O": 2.3}, "neighbours": {"Ca": "6 O (4 at 2.25 and 2 at 2.27 Å) [CaO₆ octahedron, angles 81 to 99°]", "La": "7 O (5 at 2.30 to 2.53 and 2 at 2.85 Å) [2 more O at 3.19 Å]", "Fe": "6 O (4 at 1.86 and 2 at 2.16 Å) [FeO₆ octahedron, uneven bonds]", "O1": "1 Fe at 2.16 Å, 1 Ca at 2.27 Å and 3 La (1 at 2.30 and 2 at 2.85 Å)", "O2": "1 Fe at 1.86 Å, 1 Ca at 2.25 Å and 2 La at 2.49 and 2.53 Å"}, "shortest_distances_of_other_pairs_Å": {"La–Fe": 3.43, "Ca–La": 3.46, "La–La": 3.88, "Ca–Fe": 3.98}, "lowest_mixture_of_other_formulas": [{"formula": "LaFeO3", "space_group": "Pnma", "share_of_atoms": 0.5, "formation_energy_eV_per_atom": -2.848, "structure_is_from": "the Materials Project"}, {"formula": "La2O2(O2)", "space_group": "C2/m", "share_of_atoms": 0.3, "formation_energy_eV_per_atom": -3.24, "structure_is_by_analogy": true}, {"formula": "CaO", "space_group": "Fm-3m", "share_of_atoms": 0.2, "formation_energy_eV_per_atom": -3.293, "structure_is_from": "the Materials Project"}], "energy_above_that_mixture_meV_per_atom": 71}, "structure": {"cell": {"a": 9.909, "b": 5.538, "c": 5.704, "beta": 121.24}, "sites": [["Ca", "2a", 0, 0, 0], ["La", "4i", 0.2426, 0, 0.7312], ["Fe", "2d", 0, 0.5, 0.5], ["O", "4i", 0.2621, 0, 0.1514], ["O", "8j", 0.0621, 0.2654, 0.3408]], "relaxed_in": "r²SCAN+U (U = 2.5 eV on Fe)", "before_relaxation": {"source": "a calculated one from the Materials Project", "space_group": "P-1", "cell": {"a": 5.599, "b": 5.631, "c": 5.779, "alpha": 117.37, "beta": 91.12, "gamma": 117.1}, "sites": [["Ca", "1a", 0, 0, 0], ["La", "2i", 0.2549, 0.4759, 0.7303], ["Fe", "1f", 0.5, 0, 0.5], ["O", "2i", 0.1831, 0.8937, 0.6393], ["O", "2i", 0.2783, 0.5258, 0.1514], ["O", "2i", 0.357, 0.1366, 0.3216]]}}, "notes_on_the_results": {"notes": ["DFT reaches this structure both by itself and after a learned potential has taken the relaxation's first steps. No distortion of lower symmetry was looked for, except any that an order of spins or orbitals brings, so the crystal may be unstable against one.", "The crystal's relaxation began in space group P-1 with 10 atoms in the primitive cell, and ended within 0.03 Å of the higher symmetry of space group C2/m.", "Through its 6 O, Ca shares edges with 6 La, and corners with 2 La and 6 Fe. Through its 7 O, La shares edges with 3 Ca, 4 La and 3 Fe, and corners with 1 Ca, 2 La and 1 Fe. Through its 6 O, Fe shares edges with 6 La, and corners with 6 Ca and 2 La.", "Another structure of this formula, one from the Materials Project in space group P-1, lies 1 meV per atom above the crystal, which counts as a tie, and has nearly the same volume.", "Occupations of the d shells' natural orbitals, out of 1 for each spin, with U = 2.5 eV on Fe: Fe, majority 1.00 × 2, 0.99 × 2, 0.69 and minority 0.39, 0.31, 0.16, 0.14, 0.13.", "The electrons with a U may settle in several states, and this is the lowest that a search found in this cell."]}, "run_times": {"relaxation_and_ground_state": ["The learned potential PET-OMat, first guess at the structure, which DFT may not use (10 atoms): 10 s on 4 vCPUs (Intel Xeon).", "r²SCAN+U single point, 7 runs (10 atoms, spin-polarised): from 10 s (4×4×4 k-mesh) to 68 s (384 k-points) on 4 vCPUs, summing to 2.9 min.", "r²SCAN+U search for the lowest filling of the orbitals, 3 runs (spin-polarised, light settings): from 12 s (20 atoms, 12 k-points) to 54 s (10 atoms, 3×3×3 k-mesh) on 4 vCPUs, summing to 1.7 min.", "r²SCAN+U relaxation, 2 runs (10 atoms, spin-polarised): 4 s (350 k-points, 2 steps) and 5 s (150 k-points, 7 steps) on one H100 GPU.", "r²SCAN+U relaxation, 2 runs (10 atoms, spin-polarised): 31 s (4×4×4 k-mesh, 6 steps) and 2.1 min (150 k-points, 3 steps) on 4 vCPUs.", "r²SCAN+U relaxation (10 atoms, 7×7×7 k-mesh, spin-polarised, 2 steps): 14 s on 16 vCPUs (AMD EPYC).", "r²SCAN+U single point, 3 runs (light settings): from 15 s (10 atoms, 150 k-points) to 18 s (20 atoms, 24 k-points, spin-polarised) on 4 vCPUs (AMD EPYC), summing to 49 s.", "r²SCAN+U single point, 11 runs (spin-polarised): from 8 s (20 atoms, 72 k-points, light settings) to 30 s (20 atoms, 175 k-points) on 16 vCPUs (AMD EPYC), summing to 2.2 min.", "r²SCAN+U relaxation (20 atoms, 36 k-points, spin-polarised, 7 steps): 20 s on 16 vCPUs (AMD EPYC).", "r²SCAN+U single point with band energies, 3 runs (20 atoms, 175 k-points, spin-polarised): from 25 s (bands at 15 k-points) to 34 s (bands at 36 k-points) on 16 vCPUs (AMD EPYC), summing to 93 s.", "Together these used 1.7 vCPU-hours and 9 s of an H100."]}}